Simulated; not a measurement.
{"series": "Loss of Et from MHEt as a radical, in the gas", "what_changes": "the central atom, M", "about": "These values are gathered from the members' own records, and the series may have further members that aren't given here. A pair of members is compared in the methods that have both. The methods disagree on it if two put it in opposite orders, each by more than any stated margin, and it's otherwise too close to tell if one is within that margin. Signs are counted likewise. A percentage is null where the mean size is within the margin. Agreement between methods doesn't show that they're right.", "quantities": [{"quantity": "the reaction's enthalpy at 298 K, in kJ/mol", "methods_and_checks": ["Single points, in Gaussian bases, on PBE0-D3(BJ) structures, with shared vibrational and spin–orbit terms. CCSD(T) is in a triple-zeta basis, with MP2's correction to quadruple zeta. A member may never have been made. The check that follows covers only the members that are marked as within it. On 36 measured main-group bond enthalpies (nearly all to H, halogens or alkyls, and none of them to Ga or In), ωB97M-V is off by a mean of 10 kJ/mol (3.1%), and passes the marks that were set beforehand."], "members": [{"member": "ZnHEt", "note": "Bonds like this one missed the check: ωB97M-V puts the first bonds of ZnEt2, CdMe2 and HgMe2 15 to 26% over their measured values, and CCSD(T) is high too.", "ωB97M-V": 281.9, "PBE0-D3(BJ)": 267.5, "r²SCAN-D4": 257.8, "ωB97M(2)": 288.4, "CCSD(T)": 298.5}, {"member": "SeHEt", "note": "It's within the check.", "ωB97M-V": 256.0, "PBE0-D3(BJ)": 256.6, "r²SCAN-D4": 241.7, "ωB97M(2)": 267.0, "CCSD(T)": 261.8}, {"member": "TeHEt", "note": "It's within the check. TeH has a degenerate ground state, whose spin–orbit lowering (about 22 kJ/mol to first order) is treated only roughly, and may be missed in part or wholly. Every method shares that error.", "ωB97M-V": 207.4, "PBE0-D3(BJ)": 208.5, "r²SCAN-D4": 191.9, "ωB97M(2)": 218.7, "CCSD(T)": 215.2}], "agreement": {"margin": 4.0, "all methods": {"on_each_member's_sign": {"agree": 3, "disagree": 0}, "on_each_pair's_order": {"agree": 3, "disagree": 0}}, "PBE0-D3(BJ) against ωB97M-V": {"on_each_member's_sign": {"agree": 3, "disagree": 0}, "on_each_pair's_order": {"agree": 3, "disagree": 0}, "mean_difference": -4.23, "mean_absolute_difference_as_percent_of_the_mean_size": 2.2, "mean_absolute_difference_in_changes_between_members_as_percent_of_their_mean_size": 20.8}, "r²SCAN-D4 against ωB97M-V": {"on_each_member's_sign": {"agree": 3, "disagree": 0}, "on_each_pair's_order": {"agree": 3, "disagree": 0}, "mean_difference": -18.0, "mean_absolute_difference_as_percent_of_the_mean_size": 7.2, "mean_absolute_difference_in_changes_between_members_as_percent_of_their_mean_size": 13.2}, "ωB97M(2) against ωB97M-V": {"on_each_member's_sign": {"agree": 3, "disagree": 0}, "on_each_pair's_order": {"agree": 3, "disagree": 0}, "mean_difference": 9.6, "mean_absolute_difference_as_percent_of_the_mean_size": 3.9, "mean_absolute_difference_in_changes_between_members_as_percent_of_their_mean_size": 6.4}, "CCSD(T) against ωB97M-V": {"on_each_member's_sign": {"agree": 3, "disagree": 0}, "on_each_pair's_order": {"agree": 3, "disagree": 0}, "mean_difference": 10.1, "mean_absolute_difference_as_percent_of_the_mean_size": 4.1, "mean_absolute_difference_in_changes_between_members_as_percent_of_their_mean_size": 14.5}}}, {"quantity": "the length of the bond that breaks, in Å", "methods_and_checks": ["Relaxed in PBE0-D3(BJ), in the DFT code. On 33 measured gas-phase bond lengths, PBE0-D3(BJ) is off by a mean of 0.009 Å (0.5%), and passes the marks that were set beforehand."], "members": [{"member": "ZnHEt", "PBE0-D3(BJ)": 1.939}, {"member": "SeHEt", "PBE0-D3(BJ)": 1.957}, {"member": "TeHEt", "PBE0-D3(BJ)": 2.153}]}]}